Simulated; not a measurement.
{"formula": "Mn2Ga2Se5", "space_group": "P-3m1", "property": "effective masses", "method": {"name": "r²SCAN+rVV10 without spin–orbit coupling or phonons, as the bare bands' conductivity masses, averaged over each edge's carriers at 300 K", "program": "The DFT code and BoltzTraP2 26.3.1", "known_error": "We have no test on magnets, whose masses depend strongly on the functional."}, "notes": ["A carrier's mass is the harmonic mean over directions.", "The distance to the next band is the least at one k-point, among the states within 0.1 eV of the edge.", "The masses are averaged over magnetic domains.", "The moments are held in their order, which a real crystal may have lost at 300 K. Another order, even of nearly the same energy, can halve or double a heavy mass.", "Values are capped at 50 mₑ. A heavier mass is only rough, and the interpolation's noise can make it far too light.", "The remaining notes are on the crystal's structure and ground state.", "r²SCAN+rVV10 can choose the wrong magnetic order, or give one to a crystal that really has none."], "caution": "Some of these results are doubtful; see the notes after them.", "values": {"electron_mass_mₑ": 0.17, "electron_masses_by_direction_mₑ": {"in the ab plane": 0.14, "along c": 0.28}, "electron_density_of_states_mass_mₑ": 0.17, "effective_density_of_conduction_states_at_300_K_per_cm3": 1.8e+18, "distance_to_the_next_conduction_band_of_its_spin_eV": 0.45, "hole_mass_mₑ": 0.74, "hole_masses_by_direction_mₑ": {"in the ab plane": 0.49, "along c": "over 50"}, "hole_density_of_states_mass_mₑ": 1.4, "effective_density_of_valence_states_at_300_K_per_cm3": 4.4e+19, "distance_to_the_next_valence_band_of_its_spin_eV": 0.44}, "structure": {"cell": {"a": 3.856, "c": 15.985}, "sites": [["Mn", "2d", "1/3", "2/3", 0.0983], ["Ga", "2d", "1/3", "2/3", 0.6702], ["Se", "1a", 0, 0, 0], ["Se", "2d", "1/3", "2/3", 0.3979], ["Se", "2d", "1/3", "2/3", 0.8153]], "relaxed_in": "r²SCAN+rVV10", "starting_structure": "a calculated one, made by putting other elements into a structure from the Materials Project or the Crystallography Open Database and relaxing it with the learned potential PET-OMat"}, "ground_state": {"method": "r²SCAN+rVV10", "program": "dft", "energy_above_hull_meV_per_atom": 19, "magnetic_order": "antiferromagnetic"}, "notes_on_the_results": {"notes": ["Holes: 0.49 mₑ in the ab plane and 140 along c, with a harmonic mean of 0.74. Their density-of-states mass, with all bands and valleys, is 1.45 mₑ. At the edge's own wavevector, the next band of its spin lies 0.57 eV lower. Among the states within 0.1 eV of the edge, that vertical distance falls to about 0.44 eV.", "The gap of these bands, 0.16 eV, is well under HSE06's, 0.73, so a light band's mass is probably too light.", "The real crystal may be a metal, without these band edges.", "The magnetic cell is twice as large as the crystal's primitive cell. That folds the bands, so the next band can be the same one, brought from another wavevector.", "The remaining notes are on the crystal's structure and ground state.", "In its magnetic order, a distortion shifts atoms by up to 0.02 Å, which is averaged out in the structure that is given.", "Calculated moments can open a gap as narrow as this crystal's in one that is really a metal, as r²SCAN's do in TaSe₂, though a real gap may also be wider."]}, "run_times": {"this_property": ["r²SCAN+rVV10 single point with band energies, 6 runs (18 atoms, 96 k-points, spin-polarised): from 31 s (bands at 44 k-points) to 90 s (bands at 320 k-points) on 16 vCPUs (AMD EPYC), summing to 6.3 min.", "BoltzTraP2, band interpolation and Boltzmann transport (18 atoms, 8 bands, 759 irreducible k-points): 31 s on 4 vCPUs (AMD EPYC).", "Together these used 1.7 vCPU-hours."]}}